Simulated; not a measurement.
{"formula": "Mg3BN3", "space_group": "P6_3/mmc", "property": "lattice thermal conductivity", "of": {"temperature_K": 300}, "method": {"name": "harmonic phonons by finite displacements in r²SCAN", "program": "Our DFT code for the forces and phonopy 4.13 for the interpolation, with our own scripts for the force constants and sums", "known_error": "In our tests of r²SCAN, 11 of 136 crystals with a measured structure had an imaginary mode, and in 7 crystals whose lowest mode was at 20i to 73i cm⁻¹, VASP's lay within 9 cm⁻¹ of it."}, "notes": ["The remaining notes are on the crystal's structure and ground state.", "The gap in r²SCAN is typically 20 to 30% too narrow, by our tests."], "caution": "Some of these results are doubtful; see the notes after them.", "structure": {"cell": {"a": 3.535, "c": 16.006}, "sites": [["Mg", "2b", 0, 0, 0.25], ["Mg", "4f", "1/3", "2/3", 0.1227], ["B", "2a", 0, 0, 0], ["N", "2c", "1/3", "2/3", 0.25], ["N", "4e", 0, 0, 0.0837]], "relaxed_in": "r²SCAN", "starting_structure": "a measured one from the Crystallography Open Database"}, "values": {"conductivity_W_per_m_K": null}, "ground_state": {"method": "r²SCAN", "program": "our DFT code", "energy_above_hull_meV_per_atom": 16, "magnetic_order": "none"}, "notes_on_the_results": {"notes": ["No conductivity was calculated, since the Boltzmann equation needs every phonon to be real.", "There are imaginary modes at 1 of the 5 wavevectors that were calculated. The lowest calculated mode is 67i cm⁻¹ at K. It has 66% of its kinetic energy on Mg and 25% on N, and moves the atoms mostly along c. Mg moves furthest. So the crystal would distort at 0 K, unless zero-point motion prevents it. Heat can make such a structure stable, which harmonic phonons can't show.", "The remaining notes are on the crystal's structure and ground state.", "Only estimates put some other structures of this formula higher, so one may still be lower. They rest partly on a stored DFT result in our DFT code's r²SCAN+rVV10, shifted by a fit to the scale of our DFT code's r²SCAN, and partly on a structure that a learned potential relaxed, and DFT didn't."]}, "run_times": {"this_property": ["Our DFT code, r²SCAN single point, 2 runs (14 atoms): 10 s (150 k-points) and 11 s (200 k-points) on 4 vCPUs (AMD EPYC).", "Our DFT code, r²SCAN single point, 33 runs: from 9 s (14 atoms, 200 k-points) to 29 s (42 atoms, 50 k-points) on 16 vCPUs, summing to 9.2 min.", "Our DFT code, r²SCAN DFPT permittivity and Born charges with their ground state (14 atoms, 128 k-points, 128-point k-mesh for the density and further k-points of its own for the field's response): 10 s on 16 vCPUs (AMD EPYC).", "phonopy, phonon spectrum and thermal properties from given force constants (14 atoms): 2 s on 4 vCPUs (AMD EPYC).", "phonopy, phonon density of states from given force constants (14 atoms): 2 s on 4 vCPUs (AMD EPYC).", "Together these used 2.5 vCPU-hours."]}}